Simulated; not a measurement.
{"material": "amorphous SiO₂/largely crystalline HfO₂ with an oxide layer of 75% Sr and 25% B", "family": "dipole layers between amorphous silica and largely crystalline hafnia", "design": {"dopant": "B", "codopant": "Sr", "share": 75}, "added_cations_1e14_per_cm2": {"B": 1.81, "Sr": 5.44}, "method": "Learned potentials made this structure. NEP89 quenched the two films, and PET-MAD relaxed them, and then, with every mass set to 25 u, melted the middle of the stack at 5000 K, held it at 3200 K for 4.5 ps, cooled it to 1400 K in 9 ps and then to 100 K, and relaxed it. r²SCAN at 500 eV (PAW, Γ point, dipole correction) then relaxed it for up to 12 steps, towards 0.12 eV/Å. Atoms tagged 0 stayed where the potentials put them, and those tagged 2 moved as one body. The undoped stacks' and crystalline oxides' values were calculated beforehand in the DFT code, with the same PAW files. A threshold shift is the vacuum step of a blank, which is the same stack with a layer of HfO₂, less this stack's.", "check_against_measurements": "This method missed its check: for six elements, differences between mean shifts were 0.32 V off, where 0.25 was allowed and predicting no change gives 0.44. That supports a large change's direction, and not its size. The other quantities are unchecked. No measured shift was compared for B. Measured with Sr alone, in other stacks: the most negative of five caps of unknown dose (Kirsch et al., Applied Physics Letters, 2008), whose shifts were 0.25 to 0.6 V in size (Sivasubramani et al., VLSI Symposium 2007).", "limits": "There is no silicon channel, gate metal or fixed charge, and the layer was put at the interface by hand. The potentials have no explicit long-range electrostatics. PET-MAD's energies favour large dipoles more than r²SCAN's do, so it probably exaggerates differences between layers. The slab's free faces can set its gap. The melt's height is fixed by an assumed volume for each oxide, which the added thickness mostly repeats.", "note": "This is one small glass. Its step scatters from glass to glass by 0.6 to 1.2 V, depending on the layer, so only the mean of many is a prediction. A state's shares are as the DFT code divides it among the atoms, and another division would give other shares.", "zero_of_the_shifts": "The blank only adds HfO₂ to HfO₂, which should shift nothing, yet its vacuum step lies 0.26 ± 0.05 V from that of the stack with no layer, for an unknown cause. So the zero of these shifts is unsure by about that much, and those from the blank were mostly more negative than the measured ones.", "threshold_shift_of_all_cells_V": {"mean": -0.932, "standard_error": 0.089, "cells": 127, "mean_from_the_stack_with_no_layer": -0.661}, "r2SCAN": {"vacuum_step_hafnia_less_silica_eV": -0.127, "slab_gap_eV": 3.482, "highest_filled_state_shares": {"O": 0.94, "Si": 0.0, "Hf": 0.01, "Sr": 0.03, "B": 0.02}, "lowest_empty_state_shares": {"O": 0.69, "Si": 0.26, "Hf": 0.0, "Sr": 0.05, "B": 0.0}, "threshold_shift_V": -1.301, "largest_force_left_eV_per_angstrom": 0.091, "dopants": {"B": {"effective_coordination_number": 2.76, "oxygen_bond_angstrom": 1.375, "share_of_its_oxygens_on_Si": 0.0, "share_of_its_oxygens_on_Hf": 0.67}, "Sr": {"effective_coordination_number": 5.07, "oxygen_bond_angstrom": 2.53, "share_of_its_oxygens_on_Si": 0.61, "share_of_its_oxygens_on_Hf": 0.5}}, "Si_O_Si_bridges": 42, "oxygens_on_one_Si": 13, "O_O_bonds": 0}, "structure_from_the_learned_potentials": {"cell_angstrom": [10.5, 10.5, 29.0], "elements": "O Si Si Si O O O Si O O O Si Si O Si O Si Si Si O Si O O Si O O O Si Si O O O O O Si O O Si O O Si O O O O Si O O Si O O O O Si O Si O O O Si Si O O Si O O O O O O O O O O O O O O O Hf O O O Hf O O O Hf O O Hf O Hf O O O O Hf O O O Hf O O Hf O O Hf Hf Hf O O O Hf O Hf O O O O O Hf Hf Hf Hf O O O Hf Hf O O Hf O O O Hf Hf Hf O Hf O O O O Sr B Sr O O O Sr O O Sr Sr Sr O B O O", "tags": "00111100000110111001000110100110001110100111110011010100111110001101111012212111111212121221211121122221122121122121221212122111122212221121222111111111111111111", "positions_angstrom": [[3.377, 3.662, 5.929], [4.443, 4.417, 6.913], [6.962, 6.342, 9.118], [3.564, 1.772, 13.205], [5.763, 6.993, 12.043], [1.152, 5.449, 14.034], [4.053, 10.207, 8.378], [3.452, 9.07, 7.375], [10.32, 10.194, 5.743], [0.429, 7.787, 7.026], [9.6, 4.135, 7.241], [0.464, 8.481, 11.288], [4.195, 9.742, 9.949], [0.727, 4.237, 5.286], [1.746, 6.929, 13.626], [5.617, 10.413, 10.218], [1.665, 0.258, 18.726], [1.226, 7.245, 8.375], [0.24, 4.218, 8.359], [8.362, 3.432, 12.09], [5.361, 7.169, 6.858], [0.87, 9.965, 8.198], [9.397, 2.346, 5.252], [7.353, 7.565, 11.841], [0.87, 1.285, 9.993], [4.699, 8.564, 6.471], [7.303, 1.183, 11.256], [9.644, 3.925, 5.654], [10.428, 0.563, 8.873], [10.397, 3.685, 17.676], [9.047, 0.344, 9.754], [4.219, 6.012, 6.79], [7.773, 5.666, 7.885], [6.551, 6.678, 5.866], [1.807, 0.709, 11.173], [5.286, 2.762, 10.451], [10.159, 3.901, 9.786], [0.819, 9.331, 6.698], [3.217, 6.81, 12.783], [2.749, 7.837, 8.213], [1.814, 3.294, 6.132], [7.709, 7.17, 10.244], [9.099, 9.069, 19.172], [1.315, 9.786, 11.767], [4.908, 1.139, 12.477], [4.216, 6.896, 11.532], [6.019, 4.172, 6.521], [0.948, 5.666, 8.471], [8.477, 10.374, 11.422], [4.002, 8.236, 10.567], [9.992, 1.498, 7.62], [9.473, 9.019, 11.348], [1.41, 1.772, 5.722], [4.849, 4.258, 9.88], [2.364, 9.515, 6.247], [7.235, 5.285, 6.376], [0.747, 7.262, 12.295], [2.201, 1.821, 12.273], [0.74, 7.864, 9.802], [5.707, 1.264, 11.108], [8.813, 2.375, 13.24], [4.112, 3.984, 8.438], [5.928, 7.349, 8.386], [10.37, 1.303, 6.038], [6.333, 4.941, 9.719], [10.146, 2.993, 13.946], [1.483, 3.366, 7.73], [7.277, 9.228, 12.043], [3.221, 0.326, 10.57], [4.059, 5.414, 10.728], [4.008, 3.154, 13.876], [8.346, 4.826, 5.259], [8.19, 6.595, 12.764], [3.555, 5.327, 21.93], [0.054, 0.076, 21.927], [8.728, 1.467, 20.023], [7.054, 7.854, 21.74], [5.624, 3.557, 15.907], [8.569, 1.066, 16.456], [5.045, 0.559, 18.254], [6.903, 1.801, 18.156], [4.028, 2.494, 17.916], [2.649, 0.308, 17.46], [0.055, 3.853, 23.316], [6.724, 9.749, 18.622], [8.803, 2.559, 23.687], [7.216, 4.26, 17.976], [1.804, 1.19, 22.21], [7.738, 8.587, 15.988], [5.304, 7.812, 23.696], [3.555, 3.851, 23.313], [4.156, 9.609, 19.234], [5.306, 1.188, 22.21], [0.169, 0.878, 18.346], [1.784, 6.787, 20.239], [8.955, 4.006, 19.746], [3.553, 2.6, 21.727], [8.511, 0.349, 18.322], [5.24, 4.221, 19.796], [1.808, 4.999, 23.747], [3.554, 0.073, 21.924], [8.804, 6.445, 22.227], [1.804, 2.559, 23.681], [0.372, 6.552, 17.971], [3.433, 7.883, 19.595], [8.805, 10.256, 23.744], [0.055, 5.329, 21.934], [7.223, 7.972, 19.457], [0.054, 9.108, 23.323], [0.577, 4.011, 15.569], [1.499, 9.22, 19.283], [5.304, 2.558, 23.682], [0.047, 2.604, 21.729], [9.002, 5.17, 18.038], [5.305, 4.998, 23.746], [0.094, 7.762, 19.631], [0.046, 7.856, 21.741], [8.802, 7.813, 23.702], [7.561, 2.333, 14.306], [7.053, 2.602, 21.728], [5.344, 7.088, 19.806], [8.804, 1.192, 22.213], [6.956, 3.107, 19.691], [5.307, 6.44, 22.224], [7.056, 3.851, 23.315], [6.328, 6.618, 15.708], [5.262, 1.578, 20.105], [1.784, 3.892, 19.688], [3.93, 2.286, 15.834], [3.555, 9.107, 23.319], [7.056, 5.327, 21.932], [1.806, 10.254, 23.741], [0.132, 2.792, 19.481], [5.303, 10.254, 23.742], [1.802, 7.812, 23.694], [8.806, 5.0, 23.748], [7.476, 2.849, 16.333], [3.586, 3.104, 19.743], [7.055, 9.106, 23.322], [1.993, 1.312, 19.984], [1.805, 6.442, 22.224], [7.055, 0.074, 21.927], [3.552, 7.852, 21.739], [8.826, 6.648, 20.011], [1.889, 2.618, 15.784], [8.073, 2.908, 9.742], [1.715, 6.244, 17.475], [10.129, 5.029, 12.107], [3.324, 0.772, 14.444], [5.296, 0.776, 16.263], [1.845, 5.272, 16.584], [1.343, 10.363, 15.356], [2.862, 6.911, 17.904], [9.141, 0.774, 12.71], [5.11, 5.472, 17.474], [6.552, 5.026, 13.906], [6.944, 10.309, 14.65], [7.558, 6.933, 17.735], [7.206, 7.432, 16.347], [8.813, 4.45, 15.994], [1.719, 8.113, 14.654]]}, "structure_after_r2SCAN": {"cell_angstrom": [10.5, 10.5, 29.0], "elements": "O Si Si Si O O O Si O O O Si Si O Si O Si Si Si O Si O O Si O O O Si Si O O O O O Si O O Si O O Si O O O O Si O O Si O O O O Si O Si O O O Si Si O O Si O O O O O O O O O O O O O O O Hf O O O Hf O O O Hf O O Hf O Hf O O O O Hf O O O Hf O O Hf O O Hf Hf Hf O O O Hf O Hf O O O O O Hf Hf Hf Hf O O O Hf Hf O O Hf O O O Hf Hf Hf O Hf O O O O Sr B Sr O O O Sr O O Sr Sr Sr O B O O", "tags": "00111100000110111001000110100110001110100111110011010100111110001101111012212111111212121221211121122221122121122121221212122111122212221121222111111111111111111", "positions_angstrom": [[3.377, 3.662, 5.929], [4.443, 4.417, 6.913], [6.974, 6.355, 9.111], [3.644, 1.777, 13.184], [5.835, 7.004, 11.977], [1.266, 5.489, 14.01], [4.053, 10.207, 8.378], [3.452, 9.07, 7.375], [10.32, 10.194, 5.743], [0.429, 7.787, 7.026], [9.6, 4.135, 7.241], [0.518, 8.497, 11.29], [4.23, 9.761, 9.945], [0.727, 4.237, 5.286], [1.837, 6.975, 13.625], [5.661, 10.431, 10.17], [1.953, 0.283, 18.646], [1.226, 7.245, 8.375], [0.24, 4.218, 8.359], [8.444, 3.467, 12.076], [5.361, 7.169, 6.858], [0.87, 9.965, 8.198], [9.397, 2.346, 5.252], [7.422, 7.582, 11.796], [0.873, 1.273, 10.003], [4.699, 8.564, 6.471], [7.345, 1.2, 11.239], [9.644, 3.925, 5.654], [10.428, 0.563, 8.873], [10.658, 3.729, 17.626], [9.042, 0.326, 9.722], [4.219, 6.012, 6.79], [7.773, 5.666, 7.885], [6.551, 6.678, 5.866], [1.842, 0.723, 11.173], [5.328, 2.777, 10.432], [10.178, 3.892, 9.787], [0.819, 9.331, 6.698], [3.308, 6.857, 12.785], [2.749, 7.837, 8.213], [1.814, 3.294, 6.132], [7.769, 7.19, 10.195], [9.374, 9.094, 19.098], [1.374, 9.796, 11.77], [4.946, 1.11, 12.424], [4.276, 6.92, 11.518], [6.019, 4.172, 6.521], [0.948, 5.666, 8.471], [8.527, 10.391, 11.386], [4.047, 8.255, 10.55], [9.992, 1.498, 7.62], [9.531, 9.038, 11.33], [1.41, 1.772, 5.722], [4.859, 4.27, 9.879], [2.364, 9.515, 6.247], [7.235, 5.285, 6.376], [0.832, 7.289, 12.293], [2.269, 1.837, 12.262], [0.756, 7.858, 9.805], [5.755, 1.27, 11.076], [8.954, 2.396, 13.192], [4.112, 3.984, 8.438], [5.928, 7.349, 8.386], [10.37, 1.303, 6.038], [6.339, 4.962, 9.717], [10.308, 3.005, 13.854], [1.483, 3.366, 7.73], [7.333, 9.244, 11.997], [3.244, 0.341, 10.543], [4.077, 5.434, 10.719], [4.145, 3.159, 13.814], [8.346, 4.826, 5.259], [8.273, 6.607, 12.696], [3.85, 5.358, 21.842], [0.349, 0.107, 21.839], [9.02, 1.486, 19.937], [7.349, 7.885, 21.652], [5.84, 3.573, 15.845], [8.843, 1.08, 16.369], [5.325, 0.568, 18.186], [7.184, 1.82, 18.078], [4.283, 2.512, 17.845], [2.939, 0.339, 17.384], [0.35, 3.884, 23.228], [7.009, 9.766, 18.508], [9.098, 2.59, 23.6], [7.479, 4.287, 17.91], [2.1, 1.22, 22.122], [8.05, 8.57, 15.868], [5.599, 7.842, 23.608], [3.85, 3.882, 23.225], [4.442, 9.628, 19.161], [5.601, 1.22, 22.122], [0.457, 0.885, 18.244], [2.072, 6.812, 20.148], [9.226, 4.03, 19.688], [3.848, 2.631, 21.639], [8.794, 0.371, 18.243], [5.51, 4.245, 19.721], [2.103, 5.03, 23.659], [3.85, 0.104, 21.836], [9.1, 6.476, 22.139], [2.099, 2.59, 23.593], [0.65, 6.593, 17.875], [3.726, 7.894, 19.506], [9.1, 10.287, 23.656], [0.35, 5.36, 21.847], [7.515, 7.996, 19.358], [0.349, 9.14, 23.235], [0.779, 4.029, 15.525], [1.788, 9.248, 19.203], [5.6, 2.589, 23.594], [0.342, 2.635, 21.641], [9.259, 5.205, 18.005], [5.6, 5.029, 23.658], [0.39, 7.792, 19.542], [0.341, 7.887, 21.653], [9.097, 7.844, 23.614], [7.721, 2.321, 14.264], [7.348, 2.633, 21.64], [5.634, 7.112, 19.698], [9.099, 1.223, 22.125], [7.225, 3.131, 19.617], [5.602, 6.472, 22.136], [7.351, 3.882, 23.227], [6.587, 6.628, 15.619], [5.544, 1.606, 20.013], [2.055, 3.915, 19.628], [4.142, 2.285, 15.796], [3.85, 9.138, 23.231], [7.352, 5.358, 21.844], [2.101, 10.285, 23.653], [0.411, 2.815, 19.409], [5.599, 10.285, 23.654], [2.097, 7.844, 23.606], [9.102, 5.031, 23.66], [7.712, 2.865, 16.273], [3.859, 3.136, 19.671], [7.35, 9.138, 23.234], [2.271, 1.337, 19.896], [2.1, 6.473, 22.136], [7.351, 0.105, 21.839], [3.847, 7.883, 21.651], [9.119, 6.665, 19.899], [2.073, 2.621, 15.734], [8.081, 2.956, 9.762], [1.981, 6.263, 17.384], [10.238, 5.046, 12.1], [3.448, 0.78, 14.424], [5.53, 0.794, 16.178], [2.105, 5.277, 16.5], [1.457, 10.42, 15.398], [3.13, 6.934, 17.812], [9.239, 0.809, 12.624], [5.373, 5.505, 17.392], [6.687, 4.996, 13.837], [7.159, 10.301, 14.626], [7.831, 6.953, 17.637], [7.489, 7.433, 16.24], [9.068, 4.43, 15.933], [1.803, 8.16, 14.646]]}, "run_times": ["melt and quench of 2 cells with the learned potential PET-MAD, 64 runs (161 atoms): 2,542 to 6,473 s each on 4 vCPUs (AMD EPYC, Intel Xeon).", "r²SCAN relaxation, 127 runs (161 atoms): 115 to 875 s each on 16 vCPUs (AMD EPYC, Intel Xeon).", "HSE06 single point, 4 runs (161 atoms): 391 to 465 s each on 16 vCPUs (AMD EPYC)."]}